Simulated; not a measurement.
{"formula": "CoAs3", "space_group": "Im-3", "property": "relaxed structure and ground state", "method": {"name": "r²SCAN-L", "program": "VASP 6.6.1", "in_general": "The crystal is relaxed with density functional theory in VASP, a plane-wave PAW code, using r²SCAN-L, a meta-GGA functional that takes the density's Laplacian in place of the orbitals' kinetic energy, with spin. DFT starts from a learned potential's guess (PET-MAD or PET-OMat) where that lies near the starting structure, and from the starting structure too where the guess goes far. A few collinear magnetic orders are tried wherever a moment survives, and the relaxation keeps the starting symmetry unless such an order lowers it. All this is at 0 K, for perfectly ordered crystals, without zero-point energy, spin–orbit coupling, a Hubbard U or long-range dispersion forces. VASP gives the energies, forces and stresses, and our own optimiser moves the atoms and the cell, with the stress corrected for the finite cutoff. With moments it converges badly in VASP at these settings. In our tests on 16 small magnets a tenth of its runs failed, and only four crystals had a result after four or more hours on 16 CPUs. Four elements that it doesn't take here converged in it to energies that seem too low by over 0.1 eV per atom, and a compound could do the same.", "caveats": ["In our tests this functional took one or more elements, which it isn't run on, to energies that seem too low by over 0.1 eV per atom. A compound could do the same."]}, "structure": {"cell": {"a": 8.256}, "sites": [["Co", "8c", 0.25, 0.25, 0.25], ["As", "24g", 0, 0.1504, 0.3418]], "relaxed_in": "r²SCAN-L", "starting_structure": "a measured one from the Crystallography Open Database", "before_relaxation": {"space_group": "Im-3", "cell": {"a": 8.195}, "sites": [["Co", "8c", 0.25, 0.25, 0.25], ["As", "24g", 0, 0.1503, 0.3431]]}}, "values": {"volume_Å3_per_atom": 17.59, "density_g_per_cm3": 6.7, "formation_energy_eV_per_atom": -0.278, "band_gap_eV": 0.0, "magnetic_order": "none"}, "measured": ["Measured at an unlisted temperature: a = 8.195 Å (Mandel and Donohue, Acta Crystallographica B 27, 2288, 1971; COD 2106188). The relaxed volume is 2.2% larger. In the measured cell, the relaxed fractional coordinates put every atom within 0.02 Å of its measured place."], "notes_on_the_results": {"notes": ["Relaxed CoAs₃: space group Im-3, 16 atoms in the primitive cell, 17.59 Å³ per atom, 6.70 g/cm³", "Neighbours: Co has 6 As at 2.35 Å [CoAs₆ octahedron, angles 85 to 95°]. As has 2 Co at 2.35 Å and 2 As at 2.48 and 2.61 Å.", "Formation energy: −0.278 eV per atom, from ferromagnetic fcc Co (space group Fm-3m, not its usual form) and grey As (space group R-3m).", "Magnetism: no moments. No lower state came from starting with parallel spins.", "Band gap (r²SCAN-L): none, or under 0.05 eV, as the valence and conduction bands touch or nearly do. They are at most 0.03 eV apart, and the search goes no further. The density of states at the Fermi level, averaged over about 0.1 eV, is under 0.02 per eV per atom."]}, "run_times": {"this_calculation": ["VASP, r²SCAN-L single point, 2 runs (16 atoms, light settings): 6.7 min (5×5×5 k-mesh) and 7.8 min (3×3×3 k-mesh, spin-polarised) on 4 vCPUs.", "VASP, r²SCAN-L single point, 3 runs (16 atoms): from 3.2 min (5×5×5 k-mesh, spin-polarised, light settings) to 5.5 min (6×6×6 k-mesh) on 16 vCPUs, summing to 14 min.", "The learned potential PET-OMat, finite-difference Hessian to precondition DFT's relaxation (16 atoms): 9 s on 4 vCPUs (Intel Xeon).", "VASP, r²SCAN-L relaxation (16 atoms, 5×5×5 k-mesh, 3 steps): 8.0 min on 16 vCPUs (Intel Xeon).", "VASP, r²SCAN-L single point with band energies (16 atoms, 6×6×6 k-mesh, bands at 122 k-points): 19 min on 16 vCPUs (AMD EPYC).", "Together these used 12 vCPU-hours."]}}